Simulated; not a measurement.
{"property": "hyperfine couplings of a paramagnetic defect, as ESR and ENDOR would see them", "host": "diamond", "formula": "C", "defect": "Al on a site of C next to Be on a site of C", "symbol": "Al_C–Be_C", "charge": 1, "spin_S": "1", "method": "Every coupling is calculated by DFT, and not measured, in the plane-wave PAW program VASP 6.6.1 (a patched build), with the tensors as in Szász, Hornos, Marsman and Gali (Phys. Rev. B 88, 075202). Each is under its method's name: the screened hybrid HSE06; DD-PBE0, an unscreened hybrid with a share of 1/ε∞ = 0.173 of exact exchange (with ε∞ from r²SCAN in our DFT code); the meta-GGA r²SCAN; or the GGA PBEsol. With less exact exchange a trapped carrier tends to spread further. The cell has 216 sites, on r²SCAN's lattice from our DFT code, with the Γ point alone, a cutoff of 400 eV and the PAW files Al_GW, Be_sv and C. The starting structure and the spin came from an earlier search over sites, shapes and spins, in r²SCAN and HSE06 in our DFT code. HSE06 relaxed it at that spin, aiming at forces under 0.05 eV/Å. Each method was then made self-consistent at that one structure and spin, from HSE06's orbitals. The contact term includes VASP's perturbative term for the core's polarisation at C, which VASP finds with a GGA's potential in every method. It leaves out the frozen core's polarisation at Al. The calculation is scalar-relativistic, with no spin–orbit coupling, and so has no g shift and no orbital term. It has no vibrations either. Nuclear spins, moments and abundances are from EasySpin's table, after Stone (IAEA INDC(NDS)-0658 and 0650).", "lab_check": "For nuclei other than transition-metal guests' own, the method passed its check against 73 measured couplings of 45 centres: HSE06's median error in a coupling's size was 7%, with 65 within 30%. DD-PBE0's was 7%, r²SCAN's 10% and PBEsol's 19%. HSE06's median error in 16 measured quadrupole couplings' sizes was 8%, and 58 of 71 centres had the point group of their source's model. Signs weren't checked, and many of the measured values were read from abstracts or from others' tables. Another 8 measured centres have no finished calculation.", "known_error": "In tests in HSE06 on a few centres, the largest coupling of the atom with the most spin changed by up to 7% in a cell twice as large (5 centres, in SiC, AlN, Si₃N₄ and HfO₂), by up to 3% with a higher cutoff and finer grids (9 centres), and by under 1% when relaxed further (10). In the first two of those tests, weaker couplings changed by up to 11% and 6%. All of those were at the Γ point. For five more centres in smaller cells of InGaZnO₄, In₂O₃ and ZnO, three of them at a mean-value point, the higher cutoff and finer grids changed none by over 4%. In narrower gaps the spin reaches further, and the errors are larger: for Se⁺ in Si, in PBEsol, 512 sites on a mesh changed the nearest Si's coupling by about 20%, and a weaker one by over a factor of two. Each PAW file was tested on a few small radicals or free ions, against all-electron X2C in PySCF in the same functional, with the coupling's operator by our own code. Each isotope below has VASP's error in a for the worst test with s-like spin, and for the worst with pure p or d spin, whose a comes from polarisation alone, where there was such a test. Those errors are percentages of the all-electron HSE06 value, and a positive one lies on the side away from zero. With p or d spin, much of r²SCAN's and PBEsol's difference from HSE06 in a is this error in the core's treatment, so b and the atoms' spins compare the functionals more fairly. The field gradients weren't tested in that way. Quadrupole couplings of B, Zn, Ga, Ge and In may be somewhat off. Searching 61 defects again, with three times the random moves, found a lower state at 7 of their 183 stable charges (4%).", "definitions": "Couplings are for H = S·A·I, with the state's whole spin S, and include the sign of the isotope's magnetic moment. The isotropic part a is the contact term. The axial part b is half of the dipolar principal value of largest size, so an axial tensor has a + 2b along its axis and a − b across it. At g = 2, 28.0 MHz splits a line by 1 mT. Vzz is the electric field gradient's principal value of largest size, and η is |Vxx − Vyy|/|Vzz|. In the methods other than HSE06, b and Vzz are from the principal values whose axes lie nearest to HSE06's. An atom's spin is the net spin, in electrons, of all the space that is nearer to it than to any other atom, so a vacancy's is shared among its neighbours. The parts by angular momentum are those within its PAW sphere, which misses much of a diffuse orbital and can take in some of a neighbour's. Places are in Å from the defect's middle. They and the axes are in the Cartesian frame of the primitive cell below. A small v is a vacancy.", "notes": ["The quadrupole coupling of Al may be somewhat too small, through its PAW file.", "The quadrupole coupling of Be may be somewhat too large, through its PAW file.", "In r²SCAN the a of Be is a little rough. "], "structure_in_HSE06": {"in_words": "One Be lies 0.98 Å from a 4-fold site of C, with 6 C at 1.66 to 1.85 Å and 1 Al at 1.94 Å. One Al lies 0.58 Å from a 4-fold site of C, with 1 Be at 1.94 Å and 6 C at 1.96 to 2.14 Å. Those two atoms are 1.94 Å apart.", "atoms_as_element_x_y_z_spin": ["Be -0.56 0.56 -0.56 0.02", "Al 0.56 -0.56 0.56 0.09", "C -0.92 -1.02 -0.92 0.03", "C -0.92 0.92 1.02 0.03", "C 1.02 0.92 -0.92 0.03", "C -1.80 -0.04 -1.80 0.00", "C 0.04 1.80 -1.80 0.00", "C -1.80 1.80 0.04 0.00", "C 1.86 -1.86 -0.10 0.33", "C 1.86 0.10 1.86 0.33", "C -0.10 -1.86 1.86 0.33"]}, "spin_on_all_atoms_by_element": {"HSE06": {"Al": 0.09, "Be": 0.02, "C": 1.89}, "DD-PBE0": {"Al": 0.09, "Be": 0.02, "C": 1.89}, "r²SCAN": {"Al": 0.08, "Be": 0.02, "C": 1.91}, "PBEsol": {"Al": 0.09, "Be": 0.02, "C": 1.89}}, "isotopes": {"²⁷Al": {"I": "5/2", "γ/2π_MHz/T": 11.103, "Q_barn": 0.1466, "natural_abundance_percent": 100.0, "tests_on_radicals": {"with s-like spin": {"all_electron_a_in_HSE06_MHz": 640, "VASP's_error_percent": {"HSE06": -1, "r²SCAN": -5, "PBEsol": 0}}, "with pure p spin": {"all_electron_a_in_HSE06_MHz": -118, "VASP's_error_percent": {"HSE06": 4, "r²SCAN": 11, "PBEsol": -4}}, "VASP's_error_in_b_in_HSE06_percent": 0}}, "⁹Be": {"I": "3/2", "γ/2π_MHz/T": -5.983, "Q_barn": 0.0529, "natural_abundance_percent": 100.0, "tests_on_radicals": {"with s-like spin": {"all_electron_a_in_HSE06_MHz": -180, "VASP's_error_percent": {"HSE06": 0, "r²SCAN": -8, "PBEsol": 1}}, "VASP's_error_in_b_in_HSE06_percent": -4}}, "¹³C": {"I": "1/2", "γ/2π_MHz/T": 10.708, "natural_abundance_percent": 1.07, "tests_on_radicals": {"with s-like spin": {"all_electron_a_in_HSE06_MHz": 288, "VASP's_error_percent": {"HSE06": 1, "r²SCAN": 9, "PBEsol": 5}}, "with pure p spin": {"all_electron_a_in_HSE06_MHz": 83.2, "VASP's_error_percent": {"HSE06": 5, "r²SCAN": 40, "PBEsol": 19}}, "VASP's_error_in_b_in_HSE06_percent": 3}}}, "about_the_shells": "No symmetry was imposed on the runs. The approximate point group has those of the crystal's operations that keep the nearby atoms within 0.07 Å (0.2 Å in a flexible network, if its bonds match), and the main spins and their couplings within 15%, in HSE06 or on a mesh if one was run. Spins and tensors are averaged over it, since the supercell and its k-point often have less symmetry than the defect. Where they split like nuclei by more than that, the group found is too low. A shell is the nuclei of one element that lie about as far from the defect's middle and whose principal values match within about 5% of the largest, by symmetry or by chance. Its values are their mean, and its place, neighbours and axis are those of one of them. Only the defect's own atoms, those with the most spin and the most strongly coupled are given, and none that lies nearly as close to the defect's image in the next cell. The values are for one frozen structure, whose spin can be gathered on fewer atoms than ESR finds. A real centre that hops or tunnels between like distortions shows their average, and one on another of the host's sites may differ.", "approximate_point_group": "C3v", "shells": [{"nucleus": "²⁷Al", "count": 1, "role": "the defect's own", "place_Å": "0.56 -0.56 0.56", "from_the_nearest_atom_with_the_most_spin_Å": 1.96, "neighbours": "1 Be at 1.94 Å and 6 C at 1.96 to 2.14 Å", "spin_on_each_atom": {"HSE06": 0.092, "DD-PBE0": 0.09, "r²SCAN": 0.077, "PBEsol": 0.086}, "spin_in_its_sphere_in_HSE06": {"s": -0.014, "p": 0.045, "d": 0.062}, "isotropic_a_MHz": {"HSE06": -73.5, "DD-PBE0": -61.2, "r²SCAN": -46.8, "PBEsol": -26.8}, "axial_b_MHz": {"HSE06": -5.21, "DD-PBE0": -4.74, "r²SCAN": -4.06, "PBEsol": -3.59}, "principal_values_in_HSE06_MHz": [-83.9, -68.2, -68.2], "axis_of_b_in_HSE06": "0.58 -0.58 0.58", "quadrupole_coupling_eQVzz/h_MHz": {"HSE06": -7.41, "DD-PBE0": -6.8, "r²SCAN": -6.52, "PBEsol": -4.98}, "η_in_HSE06": 0.0}, {"nucleus": "⁹Be", "count": 1, "role": "the defect's own", "place_Å": "-0.56 0.56 -0.56", "from_the_nearest_atom_with_the_most_spin_Å": 3.46, "neighbours": "6 C at 1.66 to 1.85 Å and 1 Al at 1.94 Å", "spin_on_each_atom": {"HSE06": 0.016, "DD-PBE0": 0.017, "r²SCAN": 0.017, "PBEsol": 0.021}, "spin_in_its_sphere_in_HSE06": {"s": -0.001, "p": 0.015}, "isotropic_a_MHz": {"HSE06": 0.72, "DD-PBE0": 0.67, "r²SCAN": 0.81, "PBEsol": 0.58}, "axial_b_MHz": {"HSE06": 0.05, "DD-PBE0": 0.07, "r²SCAN": 0.08, "PBEsol": 0.1}, "principal_values_in_HSE06_MHz": [0.82, 0.67, 0.67], "quadrupole_coupling_eQVzz/h_MHz": {"HSE06": 1.17, "DD-PBE0": 1.15, "r²SCAN": 1.1, "PBEsol": 1.12}, "η_in_HSE06": 0.0}, {"nucleus": "¹³C", "count": 3, "role": "the one with the most spin in HSE06", "place_Å": "1.86 -1.86 -0.10", "neighbours": "3 C at 1.50 to 1.52 Å and 1 Al at 1.96 Å", "spin_on_each_atom": {"HSE06": 0.327, "DD-PBE0": 0.308, "r²SCAN": 0.279, "PBEsol": 0.251}, "spin_in_its_sphere_in_HSE06": {"s": 0.017, "p": 0.208}, "isotropic_a_MHz": {"HSE06": 36.6, "DD-PBE0": 32.3, "r²SCAN": 36.3, "PBEsol": 22.7}, "core's_part_of_a_in_HSE06_MHz": -22.1, "axial_b_MHz": {"HSE06": 19.1, "DD-PBE0": 18.0, "r²SCAN": 16.6, "PBEsol": 14.3}, "principal_values_in_HSE06_MHz": [74.8, 17.8, 17.1], "axis_of_b_in_HSE06": "-0.56 0.56 0.62"}, {"nucleus": "¹³C", "count": 6, "place_Å": "1.79 -3.59 -1.80", "from_the_nearest_atom_with_the_most_spin_Å": 2.42, "neighbours": "4 C at 1.53 to 1.54 Å", "spin_on_each_atom": {"HSE06": 0.033, "DD-PBE0": 0.032, "r²SCAN": 0.032, "PBEsol": 0.029}, "spin_in_its_sphere_in_HSE06": {"s": 0.003, "p": 0.024}, "isotropic_a_MHz": {"HSE06": 7.24, "DD-PBE0": 6.66, "r²SCAN": 7.55, "PBEsol": 5.24}, "core's_part_of_a_in_HSE06_MHz": -2.48, "axial_b_MHz": {"HSE06": 2.42, "DD-PBE0": 2.35, "r²SCAN": 2.33, "PBEsol": 2.06}, "principal_values_in_HSE06_MHz": [12.1, 4.93, 4.72], "axis_of_b_in_HSE06": "-0.46 0.62 0.64"}, {"nucleus": "¹³C", "count": 3, "place_Å": "3.57 -3.57 0.00", "from_the_nearest_atom_with_the_most_spin_Å": 2.42, "neighbours": "4 C at 1.53 to 1.55 Å", "spin_on_each_atom": {"HSE06": 0.028, "DD-PBE0": 0.028, "r²SCAN": 0.028, "PBEsol": 0.025}, "spin_in_its_sphere_in_HSE06": {"s": 0.002, "p": 0.021}, "isotropic_a_MHz": {"HSE06": 6.73, "DD-PBE0": 6.22, "r²SCAN": 7.15, "PBEsol": 4.95}, "core's_part_of_a_in_HSE06_MHz": -2.14, "axial_b_MHz": {"HSE06": 2.08, "DD-PBE0": 2.03, "r²SCAN": 2.02, "PBEsol": 1.8}, "principal_values_in_HSE06_MHz": [10.9, 4.71, 4.6], "axis_of_b_in_HSE06": "0.60 -0.60 -0.54"}, {"nucleus": "¹³C", "count": 3, "place_Å": "-0.92 -1.02 -0.92", "from_the_nearest_atom_with_the_most_spin_Å": 3.02, "neighbours": "3 C at 1.51 to 1.58 Å, 1 Be at 1.66 Å and 1 Al at 2.14 Å", "spin_on_each_atom": {"HSE06": 0.034, "DD-PBE0": 0.036, "r²SCAN": 0.038, "PBEsol": 0.039}, "spin_in_its_sphere_in_HSE06": {"s": 0.002, "p": 0.025}, "isotropic_a_MHz": {"HSE06": 4.04, "DD-PBE0": 3.92, "r²SCAN": 4.87, "PBEsol": 3.3}, "core's_part_of_a_in_HSE06_MHz": -2.72, "axial_b_MHz": {"HSE06": 2.32, "DD-PBE0": 2.41, "r²SCAN": 2.5, "PBEsol": 2.47}, "principal_values_in_HSE06_MHz": [8.68, 1.8, 1.66], "axis_of_b_in_HSE06": "0.59 0.56 0.59"}, {"nucleus": "¹³C", "count": 3, "place_Å": "2.67 -2.67 0.88", "from_the_nearest_atom_with_the_most_spin_Å": 1.5, "neighbours": "4 C at 1.50 to 1.55 Å", "spin_on_each_atom": {"HSE06": 0.002, "DD-PBE0": 0.004, "r²SCAN": 0.002, "PBEsol": 0.008}, "spin_in_its_sphere_in_HSE06": {"s": -0.002, "p": -0.001}, "isotropic_a_MHz": {"HSE06": -6.23, "DD-PBE0": -5.51, "r²SCAN": -5.37, "PBEsol": -3.83}, "core's_part_of_a_in_HSE06_MHz": -0.01, "axial_b_MHz": {"HSE06": 0.85, "DD-PBE0": 0.85, "r²SCAN": 0.81, "PBEsol": 0.81}, "principal_values_in_HSE06_MHz": [-7.22, -6.93, -4.53], "axis_of_b_in_HSE06": "-0.63 0.63 0.45"}, {"nucleus": "¹³C", "count": 6, "place_Å": "0.90 0.91 2.70", "from_the_nearest_atom_with_the_most_spin_Å": 1.52, "neighbours": "4 C at 1.52 to 1.55 Å", "spin_on_each_atom": {"HSE06": 0.021, "DD-PBE0": 0.021, "r²SCAN": 0.019, "PBEsol": 0.022}, "spin_in_its_sphere_in_HSE06": {"p": 0.012}, "isotropic_a_MHz": {"HSE06": -2.88, "DD-PBE0": -2.53, "r²SCAN": -2.04, "PBEsol": -1.64}, "core's_part_of_a_in_HSE06_MHz": -1.46, "axial_b_MHz": {"HSE06": 1.9, "DD-PBE0": 1.85, "r²SCAN": 1.81, "PBEsol": 1.61}, "principal_values_in_HSE06_MHz": [-5.28, -4.29, 0.92], "axis_of_b_in_HSE06": "-0.12 0.74 0.66"}], "zero_field_splitting": {"about": "It's for H = D(Sz² − S(S+1)/3) + E(Sx² − Sy²), and has only the electrons' magnetic dipole interaction, in one spin-polarised determinant. That leaves out spin–orbit coupling, which matters beside heavier atoms, or where two spins share one atom or a diatomic. It isn't corrected for spin contamination, which can change it by tens of per cent. A D or an E under about 150 MHz can be wholly the supercell's, and where E is near D/3, D's sign means little. Unless symmetry makes it zero, a small E beside a large D is rough, and is given only as a bound. It missed its check against 8 measured centres in diamond, SiC and h-BN: HSE06's median error in D's size was 42%, with 6 too large, and PBEsol's was 23%.", "D_MHz": {"HSE06": 1609, "DD-PBE0": 1473, "r²SCAN": 1237, "PBEsol": 1145}, "size_of_E_MHz": {"HSE06": 0, "DD-PBE0": 0, "r²SCAN": 0, "PBEsol": 0}, "axis_in_HSE06": "-0.58 0.58 -0.58"}, "agreement_between_methods": {"about": "Each is against HSE06. The overlap is 1 − Σ|s − s′|/Σ(|s| + |s′|) over all atoms, and is 1 where their spins are the same. The counts and the mean are over the shells above that have a principal value of 5 MHz or more in HSE06, and the mean is of the changes' sizes, in the principal value whose axis lies nearest to that of HSE06's largest.", "DD-PBE0": {"overlap_of_the_atoms'_spins": 0.97, "shells_with_the_same_sign_of_a": "7 of 7", "same_strongest_shell": true, "mean_change_in_the_largest_principal_value_percent": 8}, "r²SCAN": {"overlap_of_the_atoms'_spins": 0.91, "shells_with_the_same_sign_of_a": "7 of 7", "same_strongest_shell": false, "mean_change_in_the_largest_principal_value_percent": 13}, "PBEsol": {"overlap_of_the_atoms'_spins": 0.87, "shells_with_the_same_sign_of_a": "7 of 7", "same_strongest_shell": false, "mean_change_in_the_largest_principal_value_percent": 29}}, "host_crystal": {"space_group": "Fd-3m", "primitive_cell_Å": ["0.0000 1.7799 -1.7799", "-1.7799 -1.7799 0.0000", "0.0000 1.7799 1.7799"], "supercell_matrix": [[-3, 0, 3], [-3, 0, -3], [-3, -6, -3]], "nearest_image_Å": 10.7}, "run_times": ["a rough start in PBEsol or PBEsol+U, an HSE06 relaxation, and the couplings in HSE06 and then in the three other methods, in VASP (216 atoms): 8,563 s on 16 vCPUs (AMD EPYC)."]}